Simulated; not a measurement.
{"reaction": "[PtCl₂(H₂O)₂] + Cl⁻ ⇌ [PtCl₃(H₂O)]⁻ + H₂O", "what": "Binding of Cl⁻, to give Pt(II) with 3 × chloride, at a net charge of −1", "ligand": {"name": "chloride", "as_a_neutral_molecule": "HCl", "SMILES_without_its_movable_protons,_and_with_its_donors_numbered": "[Cl-:1]"}, "about": "An equilibrium in water at 25 °C and infinite dilution, of the sort that decides what wet etches, cleans and polishes dissolve and keep in solution. A complex here has one central atom, and is given in its lowest form found, with whatever number of bound waters that has. Ions and ligands are crossed to fill series, so many of these species would really precipitate, polymerise or react further, or form too slowly to be seen, and none of that is considered.", "series": ["Binding of Cl⁻, to give M(II) with 3 × chloride, at a net charge of −1", "Binding of L, with a charge of −1, to give Pt(II) with 3 × L, at a net charge of −1", "Binding of Cl⁻, to give Pt(II) with n × chloride, at a net charge of +2 − n"], "method": {"solvent": "There are two models of the water, both inside a continuum. The fuller one gives each solute 12 explicit outer waters, beyond any that are bound to its centre. The other has no outer waters. The continuum has no hydrogen bonds, and hydrates small or highly charged ions too weakly, so without outer waters a reaction that neutralises charge is often too favourable by many powers of ten.", "structures": "The learned potential OrbMol-v2, with a cheap continuum and corrections from DFT, searched the number of bound waters, the donors, the protons' places, the shape and the conformation. The lowest forms were then relaxed in B3LYP-D4 by PySCF, in C-PCM water with SMD's radii, with def2-SVP on H to F, def2-TZVP on heavier atoms (less the main groups' f functions), and diffuse functions on N, chalcogens and halogens. They were ranked by their free energy in ωB97M-V, the main method, less 8 kJ/mol for each bound water, which is our estimate of its gain from outer waters. The lowest was given outer waters, as were any close second and any likely form with one or two more bound waters, which may last only among outer ones. The lowest of those was then taken, by that method and the potential's vibrations, or by DFT's own where those were in doubt. It's used in every method. The model with no outer waters uses the form from which that cluster was begun, which needn't be its own lowest. Except under its clusters, a species is described below as it is with no outer waters.", "outer_waters": "The learned potential searched about 250 arrangements of the outer waters on that form, and B3LYP-D4 relaxed the whole of the likeliest cluster in which the solute keeps its protons and ligands. Its vibrations are from one-sided differences of DFT's forces, less the potential's estimate of their anharmonic error. A solute X has the chemical potential of X(H₂O)₁₂, less that of (H₂O)₁₂ at a twelfth of the liquid's concentration. One minimum so stands for the liquid's many arrangements. Bound waters may come off as it relaxes, which leaves more than 12 outer ones, and those further ones are subtracted at water's own chemical potential. The solute's conformation isn't searched again among the waters, so it may keep an inner hydrogen bond that they would really open. A free ligand, or an ion with only water's ligands, usually has the mean of two or three independent searches. Any CCSD(T) value with outer waters is ωB97M-V's, plus what CCSD(T) changes in the reaction without them, in which each proton is for this counted as H₃O⁺ less H₂O. There is none if a species has another form among the waters.", "free_energies": "All methods share the terms for nuclear motion: a rigid rotor with B3LYP-D4's unscaled harmonic vibrations, from differences of its forces, with Grimme's free-rotor entropy for modes under about 100 cm⁻¹. Small imaginary wavenumbers, which waters' nearly free turns often give, count as real. The terms include the spin's multiplicity and the symmetry number, which for a complex and its clusters is that of its donors on the nearest ideal polyhedron, halved if it's chiral and its ligand isn't. A linear complex has the whole molecule's, if that is larger. Other forms, conformers and orbital degeneracy aren't counted. Solutes are at 1 mol/L, and water is the pure liquid.", "stand_ins": "So it searched again, with a closed-shell element standing in for the centre, for the forms and outer waters of [PtCl₃(H₂O)]⁻. DFT relaxed both results with the real element, and the second was taken if it was clearly lower or a new form.", "energies": "Final energies are single points by PySCF, in the def2-TZVPD basis with density fitting, in SMD's continuum of water at 25 °C, with SMD18's radii for Br and I and at least 2 Å for each metal. Elements past Kr have def2's scalar-relativistic core potentials, and there is no other relativity, no spin–orbit coupling and no counterpoise correction. The second continuum is C-PCM, with 1.2 times the van der Waals radii (1.32 Å for H, and at least 2.4 Å for metals) and no surface tensions. The values in a vacuum are on the same structures. There most ions with two or more negative charges don't bind their last electrons, which only the basis holds in. CCSD(T) is a composite estimate of its basis limit in a vacuum, with ωB97M-V's solvation energy added: Hartree–Fock in quadruple zeta, MP2's correlation extrapolated from triple and quadruple zeta (both by PySCF), and Psi4's DLPNO-CCSD(T) less its local MP2 in triple zeta, with its normal cut-offs, but for a tight one on pairs and looser ones on triples. The bases are jun-cc-pV(n+d)Z for H, B to F and Al to Cl, cc-pwCVnZ for the d block, and aug-cc-pwCVnZ less its highest diffuse shell for the heavier p block, with core potentials from Cu on. The d block's outer cores and the heavier p block's d shells are correlated, and other cores are frozen. On 14 small reactions of ours, the local approximation was 0.014 eV (0.6% of their mean size) from canonical CCSD(T) on average, and at most 0.04 eV (3%), and bound every complex a little too weakly.", "water": "With outer waters, a water molecule's chemical potential is the step from (H₂O)₁₂ to (H₂O)₁₃, by the means of about 16 searches of each. Without them, it's that of one molecule in the continuum, at 55.34 mol/L.", "properties": "Charges, spins and Wiberg's bond orders are of ωB97M-V's orbitals in SMD, in intrinsic atomic orbitals that are built on the free atoms' Hartree–Fock orbitals. The frontier levels are that calculation's too, where the lowest empty one is often a diffuse state, and the dipole is about the centre of mass.", "tests": "Of 464 species that were searched again with twice the starts, 13 came out over 14 kJ/mol lower with outer waters, which is 2.5 powers of ten in a constant, and 13 as much higher. The largest fall was 25 kJ/mol. Of 925 searches of outer waters on ions that had several, 1 ended over 25 kJ/mol above their middle one, or the lower of two. Such a stray is left out, but wouldn't be noticed in a complex with a ligand, which nearly always has only one. In 189 reactions with no outer waters, ωB97M-V/def2-QZVPPD was 2.9 kJ/mol from the main method on average (4.2% of their free energies' mean size). In 189 reactions with no outer waters, ωB97M-V by Psi4 was 0.9 kJ/mol from the main method on average (1.3% of their free energies' mean size).", "runs": "The runs below include those on rival forms, whose warnings needn't apply to the forms that are used."}, "results": [{"model": "with 12 outer waters", "equation": "[PtCl₂(H₂O)₂] + Cl⁻ ⇌ [PtCl₃(H₂O)]⁻ + H₂O", "known_error": "Against 553 binding constants that were measured, or follow from measured constants, ωB97M-V's values with 12 outer waters were 2.5 powers of ten off on average (50% of their mean size), with a mean error of +1.8. The other methods' average misses were: PBE0-D3(BJ) 3.3, r²SCAN-D4 2.9, CCSD(T) 2.5 (on 131). Between like-charged cases that differ only in the ion or the ligand, the 2741 changes were off by 67% of their measured mean size, and 92% of the 1754 of a power of ten or more had the right sign. Within one oxidation state, the 2708 changes were off by 67% of their measured mean size, and 92% of the 1736 of a power of ten or more had the right sign. The check of ωB97M-V, whose marks were 2 powers of ten, 50% and 85%, was missed. For the 270 with a ligand that we class, like this one, as binding by one donor, the mean error was +0.3, with a standard deviation of 1.9. For the 16 with this case's charges, the mean error was −0.1, with a standard deviation of 2.0. For the 39 with this ligand, the mean error was −1.0, with a standard deviation of 2.0. Too few have this ion to give an error for those.", "scatter": "Independent searches of one solute's outer waters scatter by about 6 kJ/mol, which here is a standard deviation of about 1.5 in the value.", "log₁₀ K of binding": {"ωB97M-V": 3.8, "PBE0-D3(BJ)": 4.0, "r²SCAN-D4": 3.6, "CCSD(T)": 4.9}, "agreement": "The 4 methods agree in sign, and span 1.3, or 34% of ωB97M-V's value. They share the structures and the model of the water, whose errors aren't in that spread."}, {"model": "with no outer waters", "equation": "[PtCl₂(H₂O)₂] + Cl⁻ ⇌ [PtCl₃(H₂O)]⁻ + H₂O", "known_error": "Against 553 binding constants that were measured, or follow from measured constants, ωB97M-V's values with no outer waters were 9.3 powers of ten off on average (185% of their mean size), with a mean error of +9.3. The other methods' average misses were: PBE0-D3(BJ) 10.0, r²SCAN-D4 10.1, LC-ωPBE-D3(BJ) 10.4, CCSD(T) 9.1 (on 188). Between like-charged cases that differ only in the ion or the ligand, the 2741 changes were off by 121% of their measured mean size, and 93% of the 1754 of a power of ten or more had the right sign. Within one oxidation state, the 2708 changes were off by 120% of their measured mean size, and 93% of the 1736 of a power of ten or more had the right sign. The check of ωB97M-V, whose marks were 2 powers of ten, 50% and 85%, was missed. For the 270 with a ligand that we class, like this one, as binding by one donor, the mean error was +6.9, with a standard deviation of 5.1. For the 16 with this case's charges, the mean error was +8.7, with a standard deviation of 4.2. For the 39 with this ligand, the mean error was +8.3, with a standard deviation of 4.2. Too few have this ion to give an error for those.", "log₁₀ K of binding": {"ωB97M-V": 11.0, "PBE0-D3(BJ)": 11.9, "r²SCAN-D4": 11.8, "LC-ωPBE-D3(BJ)": 11.4, "CCSD(T)": 12.2}, "agreement": "The 5 methods agree in sign, and span 1.2, or 11% of ωB97M-V's value. They share the structures and the model of the water, whose errors aren't in that spread.", "in_another_continuum": {"ωB97M-V in C-PCM": 9.7}}], "free_energy's_parts_kJ_per_mol": {"ωB97M-V energy in a vacuum": -174.5, "ωB97M-V SMD solvation": 117.2, "B3LYP-D4 nuclear motion, with spin and symmetry": -5.7, "total with no outer waters": -62.9, "ωB97M-V change to the model with outer waters": 41.5, "total with 12 outer waters": -21.4}, "species": [{"species": "[PtCl₂(H₂O)₂]", "spin": "singlet", "spins_tried": ["singlet"], "coordination_number": 4, "shape": "square planar", "opposite_each_other": ["Cl and H₂O", "Cl and H₂O"], "bonds_to_the_centre": [{"donor": "Cl", "B3LYP-D4_lengths_Å": [2.295, 2.295], "ωB97M-V_bond_orders": [0.58, 0.58]}, {"donor": "H₂O", "B3LYP-D4_lengths_Å": [2.109, 2.109], "ωB97M-V_bond_orders": [0.28, 0.28]}], "ωB97M-V_charges_e": {"Pt": 0.71, "Cl, on average": -0.55, "H₂O, on average": 0.19}, "most_positive_proton": {"on": "O", "ωB97M-V_charge_e": 0.45, "B3LYP-D4_bond_length_Å": 0.975}, "ωB97M-V_levels_eV": {"highest filled": -9.255, "lowest empty": 0.115}, "ωB97M-V_dipole_D": 12.67, "ωB97M-V_SMD_solvation_energy_kJ_per_mol": -125.5, "CCSD_T1_diagnostic": 0.0168, "B3LYP-D4_zero_point_energy_kJ_per_mol": 139.2, "symmetry_number": 2, "searched": {"relaxations by the learned potential": 264, "constitutions ranked by DFT": 8, "forms that DFT began to relax": 6}, "its_clusters_with_outer_waters": [{"hydrogen_bonds_given_to_the_outer_waters": 4, "hydrogen_bonds_taken_from_them": 3, "ωB97M-V_charge_on_them_e": 0.25, "B3LYP-D4_bonds_to_the_centre_Å": {"Cl": [2.313, 2.316], "H₂O": [2.071, 2.074]}, "ωB97M-V_chemical_potential_less_that_with_no_outer_waters_kJ_per_mol": -22.2}]}, {"species": "Cl⁻", "spin": "singlet", "ωB97M-V_most_negative_donor's_charge_e": -1.0, "ωB97M-V_levels_eV": {"highest filled": -8.9, "lowest empty": 2.17}, "ωB97M-V_dipole_D": 0.0, "ωB97M-V_SMD_solvation_energy_kJ_per_mol": -269.7, "CCSD_T1_diagnostic": 0.0066, "B3LYP-D4_zero_point_energy_kJ_per_mol": 0.0, "symmetry_number": 1, "its_clusters_with_outer_waters": [{"hydrogen_bonds_given_to_the_outer_waters": 0, "hydrogen_bonds_taken_from_them": 4, "ωB97M-V_charge_on_them_e": -0.25, "ωB97M-V_chemical_potential_less_that_with_no_outer_waters_kJ_per_mol": -32.2}, {"hydrogen_bonds_given_to_the_outer_waters": 0, "hydrogen_bonds_taken_from_them": 4, "ωB97M-V_charge_on_them_e": -0.27, "ωB97M-V_chemical_potential_less_that_with_no_outer_waters_kJ_per_mol": -30.5}, {"hydrogen_bonds_given_to_the_outer_waters": 0, "hydrogen_bonds_taken_from_them": 4, "ωB97M-V_charge_on_them_e": -0.26, "ωB97M-V_chemical_potential_less_that_with_no_outer_waters_kJ_per_mol": -31.9}]}, {"species": "[PtCl₃(H₂O)]⁻", "spin": "singlet", "spins_tried": ["singlet"], "coordination_number": 4, "shape": "square planar", "opposite_each_other": ["Cl and Cl", "Cl and H₂O"], "bonds_to_the_centre": [{"donor": "Cl", "B3LYP-D4_lengths_Å": [2.302, 2.347, 2.347], "ωB97M-V_bond_orders": [0.58, 0.46, 0.46]}, {"donor": "H₂O", "B3LYP-D4_lengths_Å": [2.117], "ωB97M-V_bond_orders": [0.27]}], "ωB97M-V_charges_e": {"Pt": 0.62, "Cl, on average": -0.6, "H₂O": 0.18}, "most_positive_proton": {"on": "O", "ωB97M-V_charge_e": 0.44, "B3LYP-D4_bond_length_Å": 0.975}, "ωB97M-V_levels_eV": {"highest filled": -8.67, "lowest empty": 0.276}, "ωB97M-V_dipole_D": 9.06, "ωB97M-V_SMD_solvation_energy_kJ_per_mol": -247.2, "CCSD_T1_diagnostic": 0.0166, "B3LYP-D4_zero_point_energy_kJ_per_mol": 75.1, "symmetry_number": 2, "searched": {"relaxations by the learned potential": 704, "constitutions ranked by DFT": 15, "forms that DFT began to relax": 8}, "B3LYP-D4_harmonic_wavenumbers_cm⁻¹": "72 99 143 147 149 200 303 305 334 396 606 751 1575 3699 3773", "B3LYP-D4_atoms_Å": "Pt 0.000 0.000 0.000; Cl -0.354 -0.944 2.119; Cl -1.419 -1.500 -1.019; Cl 0.500 1.065 -2.030; O 1.265 1.410 0.945; H 1.987 1.699 0.358; H 1.694 1.035 1.737", "its_clusters_with_outer_waters": [{"hydrogen_bonds_given_to_the_outer_waters": 2, "hydrogen_bonds_taken_from_them": 7, "ωB97M-V_charge_on_them_e": -0.11, "B3LYP-D4_bonds_to_the_centre_Å": {"Cl": [2.316, 2.348, 2.358], "H₂O": [2.085]}, "ωB97M-V_chemical_potential_less_that_with_no_outer_waters_kJ_per_mol": -21.2}], "the_first_cluster's_B3LYP-D4_atoms_Å": "Pt 0.000 0.000 0.000; Cl -2.349 -0.205 0.003; Cl 0.211 -2.099 -0.956; Cl 2.333 0.260 0.036; O -0.207 1.942 0.730; H 0.645 2.450 0.876; H -0.738 2.017 1.579; O -3.578 2.715 0.885; H -3.245 1.883 0.494; H -3.260 3.405 0.282; O -0.981 3.134 -1.741; H -0.886 2.795 -0.829; H -1.492 2.435 -2.213; O 0.240 -1.446 3.247; H 0.237 -1.600 2.287; H 0.876 -0.694 3.354; O 2.527 4.641 -1.230; H 1.954 5.378 -1.493; H 2.240 3.882 -1.791; O -2.286 -0.366 3.349; H -2.561 -0.508 2.425; H -1.383 -0.772 3.383; O 1.953 3.445 1.148; H 2.711 2.844 1.225; H 2.133 3.968 0.324; O -1.693 2.259 2.897; H -2.449 2.574 2.353; H -1.930 1.331 3.158; O 0.335 -0.039 -3.644; H 0.403 -0.683 -2.914; H 0.840 0.739 -3.327; O 1.553 2.318 -2.459; H 0.637 2.613 -2.218; H 1.835 1.762 -1.708; O -2.197 0.990 -3.065; H -2.434 0.509 -2.251; H -1.339 0.584 -3.335; O 0.848 3.108 3.750; H -0.087 2.908 3.534; H 1.212 3.466 2.917; O 2.049 0.618 3.352; H 1.618 1.490 3.523; H 2.241 0.619 2.396"}], "run_times": ["a search by a learned potential (OrbMol-v2, with a cheap continuum), with single points by B3LYP-D4 in C-PCM water in PySCF, 3 runs (3 to 12 atoms): 18 to 69 s each on 8 vCPUs (AMD EPYC).", "relaxation of the likeliest forms by B3LYP-D4 in C-PCM water, in PySCF, 4 runs (3 to 9 atoms): 17 to 263 s each on 4 vCPUs (AMD EPYC, Intel Xeon).", "a search by a learned potential (OrbMol-v2, with a cheap continuum), with single points and forces by B3LYP-D4 in C-PCM water in PySCF, 2 runs (10 to 12 atoms): 95 to 108 s each on 8 vCPUs (AMD EPYC).", "vibrations by B3LYP-D4 in C-PCM water, in PySCF, 3 runs (3 to 9 atoms): 5 to 166 s each on 4 vCPUs (AMD EPYC, Intel Xeon).", "def2-TZVPD single points in PySCF, in four functionals in SMD water, and in ωB97M-V also in C-PCM and a vacuum, 9 runs (1 to 9 atoms): 9 to 203 s each on 4 vCPUs (AMD EPYC, Intel Xeon).", "a search of outer waters by a learned potential (OrbMol-v2, with a cheap continuum), 5 runs (37 to 45 atoms): 380 to 673 s each on 32 vCPUs (AMD EPYC, Intel Xeon).", "relaxation with outer waters by B3LYP-D4 in C-PCM water, in PySCF, 6 runs (37 to 45 atoms): 310 to 1,411 s each on 16 vCPUs (AMD EPYC, Intel Xeon).", "vibrations with outer waters by B3LYP-D4 in C-PCM water, in PySCF, 7 runs (37 to 45 atoms): 642 to 1,186 s each on 32 vCPUs (AMD EPYC, Intel Xeon).", "def2-TZVPD single points in PySCF, in three functionals in SMD water, 2 runs (43 to 45 atoms): 800 to 957 s each on 16 vCPUs (AMD EPYC).", "single point by B3LYP-D4 in C-PCM water, in PySCF (1 atoms): 11 s on 4 vCPUs (AMD EPYC).", "def2-TZVPD single points in PySCF, in three functionals in SMD water, 3 runs (37 atoms): 535 to 639 s each on 8 vCPUs (AMD EPYC, Intel Xeon).", "a search by a learned potential (OrbMol-v2, with a cheap continuum and a closed-shell stand-in for the centre), with single points by B3LYP-D4 in C-PCM water in PySCF (10 atoms): 81 s on 8 vCPUs (AMD EPYC).", "a search by a learned potential (OrbMol-v2, with a cheap continuum and a closed-shell stand-in for the centre), with single points and forces by B3LYP-D4 in C-PCM water in PySCF (10 atoms): 116 s on 8 vCPUs (AMD EPYC).", "relaxation of the likeliest forms by B3LYP-D4 in C-PCM water, in PySCF (10 atoms): 93 s on 8 vCPUs (Intel Xeon).", "a search of outer waters by a learned potential (OrbMol-v2, with a cheap continuum), with a closed-shell stand-in for the centre (43 atoms): 798 s on 32 vCPUs (AMD EPYC)."]}